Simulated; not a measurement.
{"series": "Hf0.5Zr0.5O2 with 2 Ge on cation sites, in a cell of 32 formula units, as a (111) film", "what_changes": "the strain", "about": "These values are gathered from the members' own records, and the series may have further members that aren't given here. A pair of members is compared in the methods that have both. The methods disagree on it if two put it in opposite orders, each by more than any stated margin, and it's otherwise too close to tell if one is within that margin. Signs are counted likewise. A percentage is null where the mean size is within the margin. Agreement between methods doesn't show that they're right.", "quantities": [{"quantity": "the monoclinic (P2₁/c) phase's energy over that of the polar phase in the film's named orientation, in meV per formula unit"}, {"quantity": "the tetragonal (P4₂/nmc) phase's energy over that of the polar phase in the film's named orientation, in meV per formula unit"}, {"quantity": "the best-oriented polar phase's energy over that of the polar phase in the film's named orientation, in meV per formula unit"}, {"quantity": "the polar phase's gap, in eV", "methods_and_checks": ["DFT, from structures that the learned potential PET-MAD proposed. Each semilocal functional has its own relaxations, and any other method is a single point on those of r²SCAN+rVV10. A film is a bulk cell, strained from its own composition's stress-free polar phase. The gap counts a defect's level. The nearest checks against measurements follow. The HSE06 gap, against a film of Hf0.5Zr0.5O2: 6% too high on 1 value (mark 10%). This met our marks."], "agreement": {"margin": 0.03, "all methods": {"on_each_pair's_order": {"agree": 0, "disagree": 0, "too_close_to_tell": 10}}, "r²SCAN against r²SCAN+rVV10": {"on_each_pair's_order": {"agree": 0, "disagree": 0, "too_close_to_tell": 10}, "mean_difference": 0.036, "mean_absolute_difference_as_percent_of_the_mean_size": 0.8}, "PBEsol against r²SCAN+rVV10": {"on_each_pair's_order": {"agree": 0, "disagree": 0, "too_close_to_tell": 10}, "mean_difference": -0.666, "mean_absolute_difference_as_percent_of_the_mean_size": 15.1}, "LDA against r²SCAN+rVV10": {"on_each_pair's_order": {"agree": 0, "disagree": 0, "too_close_to_tell": 10}, "mean_difference": -0.664, "mean_absolute_difference_as_percent_of_the_mean_size": 15.0}, "HSE06 against r²SCAN+rVV10": {"on_each_pair's_order": {"agree": 0, "disagree": 0, "too_close_to_tell": 10}, "mean_difference": 1.15, "mean_absolute_difference_as_percent_of_the_mean_size": 26.0}}}, {"quantity": "the barrier to uniform reversal by the tetragonal structure, in meV per formula unit"}, {"quantity": "the barrier to uniform reversal across the cation planes, in meV per formula unit"}, {"quantity": "the barrier on the lowest free path found, in meV per formula unit"}, {"quantity": "the polarisation that reverses by the tetragonal structure, in μC/cm²", "methods_and_checks": ["DFT, from structures that the learned potential PET-MAD proposed. Each semilocal functional has its own relaxations, and any other method is a single point on those of r²SCAN+rVV10. A film is a bulk cell, strained from its own composition's stress-free polar phase. The nearest checks against measurements follow, for r²SCAN+rVV10. The polarisation by the tetragonal route, against spontaneous ones inferred from Y-doped HfO2 films: 12% off on 3 values (mark 20%). This met our marks. That polarisation, against √3 times the remanent one of (111) HfO2 films with Ce, Y or Zr: 2.1 times as large on 5 values (mark 20%); the changes are 46% off; 2 of 2 go the right way. This missed our marks. A remanent value counts only the part of a film that is polar and switches."], "agreement": {"margin": 0.3, "all methods": {"on_each_pair's_order": {"agree": 10, "disagree": 0}}, "r²SCAN against r²SCAN+rVV10": {"on_each_pair's_order": {"agree": 10, "disagree": 0}, "mean_difference": -3.28, "mean_absolute_difference_as_percent_of_the_mean_size": 7.5}, "PBEsol against r²SCAN+rVV10": {"on_each_pair's_order": {"agree": 10, "disagree": 0}, "mean_difference": 1.26, "mean_absolute_difference_as_percent_of_the_mean_size": 2.9}, "LDA against r²SCAN+rVV10": {"on_each_pair's_order": {"agree": 10, "disagree": 0}, "mean_difference": 4.62, "mean_absolute_difference_as_percent_of_the_mean_size": 10.5}}}, {"quantity": "the polarisation that reverses across the cation planes, in μC/cm²", "methods_and_checks": ["DFT, from structures that the learned potential PET-MAD proposed. Each semilocal functional has its own relaxations, and any other method is a single point on those of r²SCAN+rVV10. A film is a bulk cell, strained from its own composition's stress-free polar phase. The nearest checks against measurements follow, for r²SCAN+rVV10. The polarisation by the tetragonal route, against spontaneous ones inferred from Y-doped HfO2 films: 12% off on 3 values (mark 20%). This met our marks. That polarisation, against √3 times the remanent one of (111) HfO2 films with Ce, Y or Zr: 2.1 times as large on 5 values (mark 20%); the changes are 46% off; 2 of 2 go the right way. This missed our marks. A remanent value counts only the part of a film that is polar and switches."], "agreement": {"margin": 0.3, "all methods": {"on_each_pair's_order": {"agree": 10, "disagree": 0}}, "r²SCAN against r²SCAN+rVV10": {"on_each_pair's_order": {"agree": 10, "disagree": 0}, "mean_difference": 2.56, "mean_absolute_difference_as_percent_of_the_mean_size": 3.3}, "PBEsol against r²SCAN+rVV10": {"on_each_pair's_order": {"agree": 10, "disagree": 0}, "mean_difference": -1.04, "mean_absolute_difference_as_percent_of_the_mean_size": 1.3}, "LDA against r²SCAN+rVV10": {"on_each_pair's_order": {"agree": 10, "disagree": 0}, "mean_difference": -2.28, "mean_absolute_difference_as_percent_of_the_mean_size": 2.9}}}]}